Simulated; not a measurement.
{"formula": "H6Si2O", "space_group": "P2_12_12_1", "property": "spin–orbit splittings at the band edges", "method": {"name": "r²SCAN with spin–orbit coupling", "program": "dft", "known_error": "In our tests on 11 semiconductors with no atom heavier than tellurium, r²SCAN's split-off energies were typically 5% under the measured ones (in Carrier and Wei, arXiv:cond-mat/0403409), while its gaps are usually too narrow, and its spin splittings have had only one test against measurement (Sakano et al., arXiv:1205.3005)."}, "notes": ["The bands, and so the gap, were made self-consistent with spin–orbit coupling, with no atom moved.", "Coordinates of k are in the reciprocal axes of the conventional cell.", "The remaining notes are on the crystal's structure and ground state.", "In a crystal of molecules, the gap in r²SCAN+rVV10 was typically 35 to 45% narrower than by G₀W₀ in our tests."], "values": {"r²SCAN_gap_without_the_coupling_eV": 5.76, "r²SCAN_gap_with_the_coupling_eV": 5.75, "valence_top_at": "near k = (0, 0.17, 0)", "conduction_bottom_at": "near k = (0.23, 0, 0.33)", "valence_spin_splitting_meV": 1, "valence_spin_splitting_coefficient_α_eV_Å": "under 0.05", "conduction_spin_splitting_meV": 2}, "structure": {"cell": {"a": 4.499, "b": 7.551, "c": 12.45}, "sites": [["H", "4a", 0.0911, 0.2103, 0.3429], ["H", "4a", 0.0382, 0.1542, 0.5611], ["H", "4a", 0.0594, -0.013, 0.963], ["H", "4a", -0.0019, 0.8466, 0.5082], ["H", "4a", 0.2109, 0.4004, 0.1907], ["H", "4a", 0.2846, 0.7718, 0.2919], ["Si", "4a", 0.0369, 0.2451, 0.2275], ["Si", "4a", 0.2054, 0.9874, 0.5449], ["O", "4a", 0.1463, 0.0692, 0.1601]], "relaxed_in": "r²SCAN+rVV10", "starting_structure": "a measured one from the Crystallography Open Database"}, "ground_state": {"method": "r²SCAN+rVV10", "program": "dft", "energy_above_hull_meV_per_atom": 53, "magnetic_order": "none"}, "notes_on_the_results": {"notes": ["Without the coupling, neither edge is a threefold level that lies clear of the other bands, so no split-off energy is given.", "Spins at the valence edge: the band's two branches lie within 1 meV of each other. Near Γ they have no splitting that is linear in k, or one with a coefficient under 0.05 eV Å. The fit gives about 0.005, which is too small to be resolved here.", "Spins at the conduction edge: the band's two branches lie 2.0 meV apart. The edge is a valley away from the k-points at which time reversal makes them meet, so it has no linear coefficient.", "The remaining notes are on the crystal's structure and ground state.", "Its volume ends 10% smaller than in the measured structure from which it began. The calculation leaves out thermal and zero-point expansion."]}, "run_times": {"this_property": ["r²SCAN single point (36 atoms, 30 k-points): 15 s on 4 vCPUs (AMD EPYC).", "r²SCAN single point (36 atoms, 135 k-points): 7 s on 16 vCPUs (AMD EPYC).", "r²SCAN single point with band energies, 3 runs (36 atoms, 30 k-points): from 7 s (bands at 11 k-points) to 12 s (bands at 49 k-points) on 16 vCPUs (AMD EPYC), summing to 29 s.", "r²SCAN+SOC single point with band energies (36 atoms, 30 k-points, with a search for the band edges over many further k-points): 63 s on 16 vCPUs (AMD EPYC).", "Together these used 27 vCPU-minutes."]}}